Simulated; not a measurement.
{"formula": "RuSiON5H12F7", "space_group": "Pc", "property": "band gap", "method": {"name": "HSE06, without phonons or spin–orbit coupling, but for the values that name the coupling", "program": "dft", "known_error": "In our tests on crystals of molecules or rare-gas atoms, HSE06's gap was 2 to 4.6 eV narrower than our G₀W₀'s and 3.8 narrower than one measured band gap, though 0.3 above one edge of absorption."}, "notes": ["If this gap lies between the filled and the empty d levels of Ru, excitations within that shell can absorb light far below it.", "Coordinates of k are in the reciprocal axes of the conventional cell."], "values": {"band_gap_eV": 4.65, "gap_type": "indirect, but nearly direct", "valence_top_at": "zone-boundary point k = (0.5, 0, 0)", "conduction_bottom_at": "Γ", "least_direct_gap_eV": 4.66, "least_direct_gap_at": "Γ", "band_gap_with_spin_orbit_eV": 4.62}, "structure": {"cell": {"a": 6.684, "b": 7.373, "c": 10.264, "beta": 111.35}, "sites": [["Ru", "2a", 0.0013, 0.1696, -0.0022], ["Si", "2a", 0.4761, 0.3389, 0.4868], ["O", "2a", 0.156, 0.2309, 0.7758], ["N", "2a", 0.022, 0.4371, 0.071], ["N", "2a", 0.0866, 0.2119, 0.8619], ["N", "2a", 0.3212, 0.1294, 0.1361], ["N", "2a", 0.6716, 0.2034, 0.8859], ["N", "2a", 0.9586, 0.1087, 0.4516], ["H", "2a", 0.0358, 0.4295, 0.1732], ["H", "2a", 0.0986, 0.1789, 0.4964], ["H", "2a", 0.1536, 0.5061, 0.0699], ["H", "2a", 0.3227, 0.1123, 0.2352], ["H", "2a", 0.3883, 0.0185, 0.1088], ["H", "2a", 0.4155, 0.2393, 0.1384], ["H", "2a", 0.5927, 0.087, 0.8918], ["H", "2a", 0.6102, 0.3038, 0.9291], ["H", "2a", 0.6364, 0.2362, 0.7834], ["H", "2a", 0.8517, 0.1579, 0.493], ["H", "2a", 0.8893, 0.5123, 0.0178], ["H", "2a", 0.9049, 0.1359, 0.3469], ["F", "2a", 0.2314, 0.3829, 0.3663], ["F", "2a", 0.3581, 0.2868, 0.6037], ["F", "2a", 0.4467, 0.1141, 0.4357], ["F", "2a", 0.5006, 0.4419, 0.0403], ["F", "2a", 0.5978, 0.385, 0.3736], ["F", "2a", 0.7169, 0.2874, 0.6112], ["F", "2a", 0.9157, 0.1123, 0.1542]], "relaxed_in": "r²SCAN+rVV10", "starting_structure": "a measured one from the Crystallography Open Database"}, "ground_state": {"method": "r²SCAN+rVV10", "program": "dft", "energy_above_hull_meV_per_atom": 44, "band_gap_eV": 3.22, "magnetic_order": "none"}, "notes_on_the_results": {"notes": ["The gap with spin–orbit coupling is HSE06's, less the 0.03 eV that the coupling takes from the gap in r²SCAN on this structure."]}, "run_times": {"this_property": ["HSE06 single point with band energies (54 atoms, 12 k-points, bands at 7 k-points): 24 s on 16 vCPUs (AMD EPYC).", "r²SCAN single point, 2 runs (54 atoms): 7 s (24 k-points) and 47 s (90 k-points) on 16 vCPUs.", "r²SCAN single point with band energies, 2 runs (54 atoms, 24 k-points): 16 s (bands at 25 k-points) and 57 s (bands at 76 k-points) on 16 vCPUs.", "r²SCAN+SOC single point with band energies (54 atoms, 24 k-points, with a search for the band edges over many further k-points): 81 s on 16 vCPUs (AMD EPYC).", "Together these used 62 vCPU-minutes.", "Of these, the runs added for a study of the band edges with spin–orbit coupling (methods run: r²SCAN, r²SCAN+SOC) used 55 vCPU-minutes.", "A calculation may also rest on runs that weren't added for it."]}}